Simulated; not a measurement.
{"formula": "Cs2Cu(CO3)2", "space_group": "Fdd2", "property": "Bader charges", "method": {"name": "r²SCAN+U (U = 3 eV on Cu), with Bader's analysis of the density", "program": "our DFT code", "known_error": "In our tests on over 100 crystals, our DFT code's and VASP's mean charges of an element differed by 0.01 e in the median, and by about 0.3 e at most, in perchlorates, where our DFT code's match a calculation with all the electrons."}, "notes": ["Sites are numbered by element in the order of the structure's list, and are given only where an element's atoms differ by 0.05 e or more.", "A Bader charge is not an oxidation state: in a salt it's usually smaller, and in an alloy it also counts how the atoms share the space.", "Our own script averages the atoms' charges, and gives any maximum of the density on a bond between two like atoms of a non-metal or metalloid to those atoms.", "The remaining notes are on the crystal's structure and ground state.", "In our tests on ten oxides and oxychlorides of divalent Cu, the gap in r²SCAN with a U missed measured ones by 0.4 eV on average, and was from 1.0 too narrow to 0.4 too wide.", "r²SCAN+U can choose the wrong magnetic order, or give one to a crystal that really has none."], "structure": {"cell": {"a": 12.269, "b": 17.935, "c": 6.988}, "sites": [["Cs", "16b", 0.0807, 0.2004, 0], ["Cu", "8a", 0, 0, 0.3151], ["C", "16b", 0.0886, 0.1282, 0.4904], ["O", "16b", 0.0642, 0.0988, 0.648], ["O", "16b", 0.082, 0.0913, 0.3297], ["O", "16b", 0.1193, 0.1975, 0.4745]], "relaxed_in": "r²SCAN+U (U = 3 eV on Cu)", "starting_structure": "a guess, made by putting other elements into another crystal's structure, and relaxing or resizing it with learned potentials"}, "values": {"mean_charges_e": {"Cs": 0.9, "Cu": 1.23, "C": 2.34, "O": -1.29}, "charges_of_unlike_sites_e": {"O1": -1.33, "O2": -1.25, "O3": -1.28}, "mean_basin_volumes_Å3": {"Cs": 36.2, "Cu": 12.3, "C": 3.3, "O": 15.9}}, "ground_state": {"method": "r²SCAN+U", "program": "our DFT code", "energy_above_hull_meV_per_atom": 0, "magnetic_order": "antiferromagnetic"}, "notes_on_the_results": {"notes": ["The basins leave out 3% of the cell, where the density is under 0.001 electrons per bohr³."]}, "run_times": {"this_property": ["Our DFT code, r²SCAN+U single point with Bader charges (22 atoms, 108 k-points, spin-polarised): 85 s on 16 vCPUs (Intel Xeon)."]}}